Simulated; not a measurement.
{"formula": "BiOCl", "space_group": "P4/nmm", "property": "the band gap in LAK, TASK, mTASK or HLE17, semilocal stand-ins for a hybrid", "method": {"name": "a meta-GGA made for gaps, starting from the crystal as relaxed in r²SCAN+rVV10", "program": "VASP 6.6.1", "settings": {"functional": "mTASK"}, "run_in": "mTASK", "in_general": "Each meta-GGA is self-consistent on the ground state's structure and magnetic order, without spin–orbit coupling. In our tests against measured gaps, mean errors for s–p semiconductors and wide-gap insulators were: TASK +0.1 and −0.5 eV, mTASK +0.4 and +0.5, LAK −0.2 and −2.4, HLE17 −0.3 and −1.7, and r²SCAN −0.6 and −2.5. All were low for oxides with empty d shells, and TASK averaged −0.7 in oxides and fluorides. VASP gives the levels, and our own scripts find the band edges. Any check in GPAW calls Libxc through a wrapper of our own for LAK and HLE17, and makes some of its PAW files afresh.", "caveats": ["With Tl, Pb or Bi, mTASK's gaps lay 1.0 eV over the measured ones on average in our six tests, partly for want of spin–orbit coupling."]}, "notes": ["With Tl, Pb or Bi, mTASK's gaps lay 1.0 eV over the measured ones on average in our six tests, partly for want of spin–orbit coupling."], "values": {"band_gap_in_mTASK_in_eV": 4.05, "excess_of_the_least_direct_gap_over_the_band_gap_in_mTASK_in_eV": 0.4}, "structure": {"origin_choice": 2, "cell": {"a": 3.887, "c": 7.377}, "sites": [["Bi", "2c", 0.25, 0.25, 0.17], ["O", "2a", 0.75, 0.25, 0], ["Cl", "2c", 0.25, 0.25, 0.6492]], "relaxed_in": "r²SCAN+rVV10", "starting_structure": "a measured one from the Crystallography Open Database"}, "notes_on_the_results": {"notes": ["Band gap in mTASK, by VASP, on the structure that r²SCAN+rVV10 gave: 4.05 eV, indirect, from a point near k = (0.43, 0, 0.5) to Z. The least direct gap is 4.46 eV, at Z. Here k is in the reciprocal axes of the conventional cell.", "Band gap in r²SCAN+rVV10 itself, by our DFT code in the ground state: 2.98 eV, indirect, from a point near k = (0.41, 0, 0.48) to Z."]}, "run_times": {"this_calculation": ["VASP, mTASK ground state and band-edge search (6 atoms, 72 k-points): 87 s on 16 vCPUs (Intel Xeon)."]}}